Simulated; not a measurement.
{"subject": "2H-WSe₂ with C on 2.08% of the Se sites (6.7×10²⁰ cm⁻³)", "series": ["Dopants on 2.08% of the Se sites of 2H-WSe₂ (6.7×10²⁰ cm⁻³)", "C on Se in 2H-WSe₂"], "host": {"name": "2H-WSe₂", "space_group": "P6_3/mmc", "conventional_vectors_ang": {"a": [3.3, 0.0, 0.0], "b": [-1.65, 2.858, 0.0], "c": [0.0, 0.0, 13.151]}, "about": "Its lattice was relaxed beforehand in our DFT code, with r²SCAN+rVV10. It's the bulk layered crystal, and not a monolayer. Where the cell has several layers, only one holds a dopant.", "conduction_edge_at": "0.54 of the way from Γ to K", "valence_edge_at": "Γ"}, "cell": {"about": "One neutral dopant in a periodic cell with the undoped lattice, so the dopants form an ordered array, all of them substitutional, with no pairs, clusters or compensating defects. It doesn't show whether so much can be dissolved, or how much of it would be active in a real sample. In particular, one neutral dopant can't form a negative DX centre by taking another's electron.", "formula": "W24Se47C", "nearest_dopants_apart_ang": 11.4, "vectors_ang": [[-9.9, -5.716, 0.0], [-9.9, 5.716, 0.0], [0.0, 0.0, -13.151]]}, "structure": {"method": "r²SCAN+rVV10 in VASP 6.6.1 (our patched build), on a k-mesh of 3×3×3, through Γ, with our own optimiser. PBEsol first relaxed 6 starts with no symmetry in a cell of 72 atoms: the dopant on its site, with its neighbours moved out or in, with a bond broken in either of two ways, and shaken. r²SCAN+rVV10 then relaxed the lowest few there, each with the symmetry that it nearly had, and the best once more with no symmetry and a bond stretched. A form with less symmetry is taken only if it's lower by about 0.03 eV. In r²SCAN+rVV10, a dopant whose valence differs from the replaced atom's began with a moment, and unless one is given lost it, or was lower without it. A hybrid's own relaxation, which wasn't run, might trap a carrier that this leaves free.", "site": "Se site, beside 3 W", "point_group": "3m", "keeps_the_site's_symmetry": true, "dopant's_move_ang": 0.83, "bonds_ang": ["W 2.027", "W 2.027", "W 2.027"], "the_replaced_atom's_bonds_ang": ["W 2.533", "W 2.533", "W 2.533"], "atoms_near_the_dopant_ang": ["C 0.000 0.000 0.000", "W -1.586 -0.916 0.869", "W 0.000 1.831 0.869", "W 1.586 -0.916 0.869", "Se 0.000 0.000 2.676", "Se -3.247 0.007 -0.826", "Se 1.617 -2.816 -0.826", "Se -1.617 -2.816 -0.826", "Se 1.630 2.809 -0.826", "Se -1.630 2.809 -0.826", "Se 3.247 0.007 -0.826", "W 0.000 -3.828 0.826", "W 3.315 1.914 0.826", "W -3.315 1.914 0.826", "Se -3.312 0.012 2.498", "Se 1.646 -2.874 2.498", "Se -1.646 -2.874 2.498", "Se 1.666 2.862 2.498", "Se -1.666 2.862 2.498", "Se 3.312 0.012 2.498"]}, "lattice_strain": {"method": "r²SCAN+rVV10 in VASP 6.6.1 (our patched build): the doped cell's stress, less the undoped cell's and corrected for the plane waves' cutoff and the forces left on its atoms, over the host's stiffness. This is the strain that would free the cell, to first order, averaged over the dopant's orientations. It includes the free carriers' own effect. The bands below are at the undoped lattice, and the gap's further change is the undoped host's under this strain, in r²SCAN+rVV10.", "known_error": "Against measured lattices, for 17 dopants in Si, Ge, diamond, GaAs, GaSb and two oxides, the median error in the strain over the dopants' density was 0.25 Å³, or 9%, with every sign right, which passed our check. In those oxides, Nb's in SrTiO₃ was 1% too large, and Sn's in In₂O₃ 37% too small. It has no layered host.", "mean_linear_strain_percent": -0.1, "by_axis_percent": {"across c": -0.081, "along c": -0.136}, "linear_strain_over_the_dopants'_density_ang3": -1.48, "gap's_further_change_eV": -0.006}, "bands": {"method": "Each method is a self-consistent run in VASP 6.6.1 (our patched build) on the structure above, with a Gaussian smearing of 0.08 eV and no spin–orbit coupling. Our own script unfolds its orbitals by projecting them on the host's Bloch states. A doped cell's band edge is where most of the weight of the host's edge state has gone, so the dopant's own states may lie in the gap beyond it. Where the dopant splits degenerate states, an edge or valley is the mean of those that fold onto one k-point of the cell. Changes are from the same cell with no dopant, and an edge's own shift is against the mean potential at the cores of the host's atoms beyond the dopant's neighbours. A share on an atom is that of the weight within all the atoms' spheres. Carriers count as free where over half of their orbital (or 35%, if that gives a whole number of them) lies on the host's few states nearest the edge, or nearly all on its nearest dozen, and the edge itself holds some. Two filled orbitals that share one such state evenly count as one. The plane waves reach 430 eV, with the PAW files C_GW, Se_GW and W_sv. Levels are from the doped cell's valence edge, and their ranges are over the k-points that were run. The dopant's own are the states with over a quarter of their weight on it, within the energies that were looked at. For these levels, an edge that isn't well defined is taken as the undoped cell's, aligned by the potential at the cores, or, in a cell with no free carriers or partly filled band, as its lowest empty level, if that is higher.", "known_error": "Which of a dopant's carriers are bound, and its own levels, weren't checked against measurements, and one dopant in a cell can't be a mixture of charge states. Mo on 6.25% of In₂O₃'s In sites has no free electrons here in HSE06, though measured Mo-doped films have 2 to 5×10²⁰ cm⁻³. In our tests on F in ZnO and Al in Si, a cutoff of 620 eV with finer grids moved the meta-GGAs' change of gap, Fermi level and mass by at most 1%. For Al in 54 atoms of Si, a finer k-mesh moved HSE06's by 3%, 1% and under 1%. The array's shape matters. For 147 dopants in two shapes of cell, scaled to one concentration, r²SCAN's change of gap differed by a median of 0.012 eV (28% of it), and for one in ten by over 0.04 eV, or more than its own size.", "r²SCAN, a meta-GGA": {"k_mesh": "5×5×5, through Γ", "spin": "It was run without spin.", "outcome": "It gives no free carriers.", "undoped_gap_eV": 1.136, "conduction_edge": {"shift_eV": 0.079, "weight_kept_percent": 88, "on_the_dopant_percent": 0.3, "split_between": [{"shift_eV": -0.57, "weight_percent": 8}, {"shift_eV": 0.05, "weight_percent": 80}]}, "valence_edge": {"note": "It isn't well defined, since the dopant spreads its weight over levels that lie well apart.", "split_between": [{"shift_eV": -0.199, "weight_percent": 71}, {"shift_eV": 0.566, "weight_percent": 24}]}, "gap_between_the_cell's_filled_and_empty_bands_at_the_k_points_run_eV": 0.757, "next_valleys": [{"band": "conduction", "at": "0.25 of the way from K to H", "from_the_edge_when_undoped_eV": 0.255, "change_eV": -0.101}, {"band": "valence", "at": "K", "from_the_edge_when_undoped_eV": 0.224, "change_eV": null}], "valence_band_at_the_level_that_one_hole_for_each_dopant_would_reach": {"slope_over_the_undoped_band's": 0.7, "at_each_pair_of_k_points": [0.94, 0.74, 0.61, 0.62], "with_only_the_seven_nearest_put_down_to_the_array": 0.62, "with_the_array's_own_slowing": 0.6, "weight_kept_percent": 81, "on_the_dopant_percent": 1.4, "mostly_in_its_shell": "p", "on_the_replaced_atom_when_undoped_percent": 0.5}, "impurity_bands_in_the_gap": [{"mean_eV": 0.57, "range_eV": [0.56, 0.62], "filled_percent": 0, "on_the_dopant_percent": 17, "on_its_neighbours_percent": 10, "can_hold_electrons": 2}], "energies_looked_at_eV": [-1.4, 2.3]}, "TASK, a meta-GGA made for band gaps": {"k_mesh": "5×5×5, through Γ", "spin": "It was run without spin.", "outcome": "It gives no free carriers.", "undoped_gap_eV": 1.395, "conduction_edge": {"shift_eV": 0.077, "weight_kept_percent": 89, "on_the_dopant_percent": 0.2}, "valence_edge": {"note": "It isn't well defined, since the dopant spreads its weight over levels that lie well apart.", "split_between": [{"shift_eV": -0.198, "weight_percent": 73}, {"shift_eV": 0.663, "weight_percent": 22}]}, "gap_between_the_cell's_filled_and_empty_bands_at_the_k_points_run_eV": 0.824, "next_valleys": [{"band": "conduction", "at": "0.25 of the way from K to H", "from_the_edge_when_undoped_eV": 0.097, "change_eV": -0.099}, {"band": "valence", "at": "K", "from_the_edge_when_undoped_eV": 0.222, "change_eV": null}], "valence_band_at_the_level_that_one_hole_for_each_dopant_would_reach": {"slope_over_the_undoped_band's": 0.7, "at_each_pair_of_k_points": [0.94, 0.74, 0.62, 0.62], "with_only_the_seven_nearest_put_down_to_the_array": 0.63, "with_the_array's_own_slowing": 0.6, "weight_kept_percent": 81, "on_the_dopant_percent": 1.3, "mostly_in_its_shell": "p", "on_the_replaced_atom_when_undoped_percent": 0.5}, "impurity_bands_in_the_gap": [{"mean_eV": 0.65, "range_eV": [0.63, 0.71], "filled_percent": 0, "on_the_dopant_percent": 17, "on_its_neighbours_percent": 11, "can_hold_electrons": 2}], "energies_looked_at_eV": [-1.3, 2.6]}, "LAK, a meta-GGA made for gaps and bonding": {"k_mesh": "5×5×5, through Γ", "spin": "It was run without spin.", "outcome": "It gives no free carriers.", "undoped_gap_eV": 1.201, "conduction_edge": {"shift_eV": 0.079, "weight_kept_percent": 89, "on_the_dopant_percent": 0.3, "split_between": [{"shift_eV": -0.604, "weight_percent": 7}, {"shift_eV": 0.036, "weight_percent": 67}, {"shift_eV": 0.124, "weight_percent": 13}]}, "valence_edge": {"note": "It isn't well defined, since the dopant spreads its weight over levels that lie well apart.", "split_between": [{"shift_eV": -0.202, "weight_percent": 71}, {"shift_eV": 0.597, "weight_percent": 23}]}, "gap_between_the_cell's_filled_and_empty_bands_at_the_k_points_run_eV": 0.786, "next_valleys": [{"band": "conduction", "at": "0.25 of the way from K to H", "from_the_edge_when_undoped_eV": 0.263, "change_eV": -0.1}, {"band": "valence", "at": "K", "from_the_edge_when_undoped_eV": 0.222, "change_eV": null}], "valence_band_at_the_level_that_one_hole_for_each_dopant_would_reach": {"slope_over_the_undoped_band's": 0.69, "at_each_pair_of_k_points": [0.95, 0.73, 0.61, 0.61], "with_only_the_seven_nearest_put_down_to_the_array": 0.62, "with_the_array's_own_slowing": 0.6, "weight_kept_percent": 81, "on_the_dopant_percent": 1.4, "mostly_in_its_shell": "p", "on_the_replaced_atom_when_undoped_percent": 0.5}, "impurity_bands_in_the_gap": [{"mean_eV": 0.6, "range_eV": [0.58, 0.65], "filled_percent": 0, "on_the_dopant_percent": 17, "on_its_neighbours_percent": 10, "can_hold_electrons": 2}], "energies_looked_at_eV": [-1.3, 2.4]}, "no_result": {"HSE06": "It wasn't run in this cell."}, "agreement": "The methods agree on the number of free carriers."}, "run_times": ["PBEsol relaxation of a doped cell in VASP, 6 runs (72 atoms): 298 to 732 s each on 16 vCPUs (AMD EPYC).", "r²SCAN+rVV10 relaxation of a doped cell in VASP, 2 runs (72 atoms): 2,382 to 3,653 s each on 32 vCPUs (AMD EPYC).", "r²SCAN bands of the doped cell in VASP (72 atoms): 1,963 s on 32 vCPUs (AMD EPYC).", "r²SCAN+rVV10 stress of the doped cell in VASP (72 atoms): 2,325 s on 32 vCPUs (AMD EPYC).", "r²SCAN+rVV10 stress of the undoped cell in VASP (72 atoms): 1,679 s on 32 vCPUs (AMD EPYC).", "r²SCAN bands of the undoped cell in VASP (72 atoms): 1,725 s on 32 vCPUs (AMD EPYC).", "TASK bands of the doped cell in VASP (72 atoms): 2,351 s on 32 vCPUs (AMD EPYC).", "TASK bands of the undoped cell in VASP (72 atoms): 1,888 s on 32 vCPUs (AMD EPYC).", "LAK bands of the doped cell in VASP (72 atoms): 1,614 s on 32 vCPUs (Intel Xeon).", "LAK bands of the undoped cell in VASP (72 atoms): 1,342 s on 32 vCPUs (Intel Xeon)."]}